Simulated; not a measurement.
{"formula": "Np2I8Br", "space_group": "P1", "property": "electric field gradients and quadrupole couplings", "method": {"name": "r²SCAN+rVV10", "program": "dft", "known_error": "In our tests on 74 crystals, none a known magnet or with a U, 83 quadrupole couplings lay typically 10% from the measured ones, but small ones can be far off, and in four salts with nearly degenerate d orbitals Fe's Mössbauer splittings were mostly 1.6 to 3 times too large."}, "notes": ["The gradients are for atoms at rest. Vzz is the tensor's principal value of largest size. A coupling is the size of eQVzz/h, for the isotope's tabulated quadrupole moment Q (Stone, IAEA, INDC(NDS)-0833, 2021). A site's number counts its element's sites in the structure's order.", "Spin–orbit coupling is left out, which can move the gradients at and beside Np and I. In our tests it moved some heavy elements' by next to nothing, and Bi's in Bi₂Se₃ by over half.", "The gradients are those of the magnetic state, whose order, uneven filling of the orbitals or slight distortion can give a site a gradient or an asymmetry that the structure's symmetry forbids. Where it makes a site's atoms differ, the largest is given. An NQR line leaves out the hyperfine field of that order, which would split it.", "The remaining notes are on the crystal's structure and ground state.", "A partly filled 5f shell has several states in r²SCAN, and a calculation can end in one that is up to 0.1 eV per atom above the lowest, with another gap and another ranking of the magnetic orders. An order of the 5f electrons can distort a crystal far more here than it really does: in our tests it strained a cubic one by 3.5%.", "The ground state's moments on neptunium are the spins alone, without the orbital moments that spin–orbit coupling brings. The real moments on neptunium, and their order, may be quite different, or they may vanish.", "r²SCAN puts the filled 5f levels of neptunium too high and the empty ones too low, so the real gap may be much wider than r²SCAN's, as it was by 1.5 to 2 eV in our tests of three dioxides.", "r²SCAN+rVV10 can choose the wrong magnetic order, or give one to a crystal that really has none."], "caution": "Some of these results are doubtful; see the notes after them.", "values": {"sites": {"Np1": {"Vzz_1e21_V_per_m2": null}, "Np2": {"Vzz_1e21_V_per_m2": null}, "I1": {"Vzz_1e21_V_per_m2": 17.1, "asymmetry": 0.74, "isotope": "127I", "quadrupole_coupling_size_MHz": 284, "highest_NQR_line_MHz": 78.5}, "I2": {"Vzz_1e21_V_per_m2": -20.0, "asymmetry": 0.49, "isotope": "127I", "quadrupole_coupling_size_MHz": 333, "highest_NQR_line_MHz": 95.6}, "I3": {"Vzz_1e21_V_per_m2": 18.7, "asymmetry": 0.19, "isotope": "127I", "quadrupole_coupling_size_MHz": 311, "highest_NQR_line_MHz": 92.7}, "I4": {"Vzz_1e21_V_per_m2": 51.0, "asymmetry": 0.59, "isotope": "127I", "quadrupole_coupling_size_MHz": 849, "highest_NQR_line_MHz": 241}, "I5": {"Vzz_1e21_V_per_m2": 49.5, "asymmetry": 0.62, "isotope": "127I", "quadrupole_coupling_size_MHz": 824, "highest_NQR_line_MHz": 232}, "I6": {"Vzz_1e21_V_per_m2": 18.7, "asymmetry": 0.14, "isotope": "127I", "quadrupole_coupling_size_MHz": 311, "highest_NQR_line_MHz": 93.0}, "I7": {"Vzz_1e21_V_per_m2": -21.0, "asymmetry": 0.43, "isotope": "127I", "quadrupole_coupling_size_MHz": 349, "highest_NQR_line_MHz": 101}, "I8": {"Vzz_1e21_V_per_m2": 16.3, "asymmetry": 0.85, "isotope": "127I", "quadrupole_coupling_size_MHz": 271, "highest_NQR_line_MHz": 73.5}, "Br": {"Vzz_1e21_V_per_m2": 21.6, "asymmetry": 0.23, "Vzz_axis": "towards a neighbouring Np", "isotope": "79Br", "quadrupole_coupling_size_MHz": 161, "highest_NQR_line_MHz": 81.2}}}, "structure": {"cell": {"a": 7.099, "b": 8.026, "c": 8.626, "alpha": 69.47, "beta": 78.36, "gamma": 81.31}, "sites": [["Np", "1a", 0, 0, 0], ["Np", "1a", 0.0056, 0.4146, 0.4301], ["I", "1a", 0.1489, 0.3685, 0.7601], ["I", "1a", 0.1947, 0.7602, 0.3241], ["I", "1a", 0.343, 0.8314, 0.8488], ["I", "1a", 0.4268, 0.2475, 0.391], ["I", "1a", 0.5833, 0.1758, 0.0377], ["I", "1a", 0.6596, 0.5808, 0.5814], ["I", "1a", 0.8017, 0.6642, 0.1058], ["I", "1a", 0.8574, 0.0478, 0.6682], ["Br", "1a", 0.0065, 0.214, 0.2115]], "relaxed_in": "r²SCAN+rVV10", "starting_structure": "a calculated one from the Alexandria database"}, "ground_state": {"method": "r²SCAN+rVV10", "program": "dft", "energy_above_hull_meV_per_atom": 111, "magnetic_order": "ferrimagnetic"}, "notes_on_the_results": {"notes": ["In 10²¹ V/m², Vzz comes out as −14.3 (asymmetry 0.49) at Np1 and −15.6 (asymmetry 0.56) at Np2. That isn't given as a value, since the f shell may be partly filled, and this calculation can't be relied on for which of its orbitals are filled.", "By Löwdin's projections, Br's p orbital along the axis of Vzz holds 1.63 electrons, and the two across it 1.85 each on average. These counts move charge from anions to cations, so they compare only between sites with like neighbours, and to about 0.03 electron. In our tests such counts followed large changes of a gradient, but not always those of about 10%.", "Where the asymmetry is near 1, Vzz's sign and axis say little.", "The remaining notes are on the crystal's structure and ground state.", "The crystal's relaxation began in space group C2/m with 11 atoms in the primitive cell, and didn't keep that symmetry."]}, "run_times": {"this_property": ["r²SCAN+rVV10 single point with electric field gradients, with its SCF unconverged, 3 runs (22 atoms, 48 k-points, spin-polarised): 17 to 24 min each on 16 vCPUs, summing to 60 min.", "r²SCAN+rVV10 single point with electric field gradients, 3 runs (22 atoms, 48 k-points, spin-polarised): 11 to 19 min each on 32 vCPUs, summing to 47 min.", "r²SCAN+rVV10 single point, with its SCF unconverged (22 atoms, 48 k-points, spin-polarised): 17 min on 16 vCPUs (Intel Xeon).", "r²SCAN+rVV10 single point (22 atoms, 48 k-points, spin-polarised): 21 min on 32 vCPUs (Intel Xeon).", "Together these used 57 vCPU-hours."]}}